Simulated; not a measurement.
{"formula": "TiFeAl5", "space_group": "P4/mmm", "property": "magnetocrystalline anisotropy and orbital moments", "method": {"name": "r²SCAN with spin–orbit coupling, in the projected form, by second variation, summed by tetrahedra", "program": "dft", "known_error": "On 20 ferromagnetic metals in our tests, given their measured structures and orders, it had the measured easy direction for 16 and the anisotropy constant within a factor of two for 10, but another order can reverse its sign. r²SCAN has no unique form for spins that can tilt. On 60 random magnets with small cells, in the DFT code but with smearing, older PAW data and coarser k-meshes, the spin–orbit part in its multicollinear form, which we trust less, differed from the projected form's by a median of 21%, and had the other sign for 6. In the projected form, second variation came within 10% of self-consistent runs for 56 of the 58 of those that had both."}, "notes": ["In the calculated order, spins are opposed in all of the Fe–Fe pairs at 4.04 Å and in none at 5.72 Å. The real crystal's pattern can be another.", "The anisotropy is for 0 K, and includes the dipolar energy. We haven't tested the orbital moments against measurements.", "The remaining notes are on the crystal's structure and ground state.", "r²SCAN puts the magnetic metals Cr, Fe and Co too low in energy beside many of their compounds, so one that has been made can seem unstable, most of all where that element is among its competing phases.", "r²SCAN can give a metal moments that are too large, or that the real one lacks, and can choose the wrong order."], "values": {"anisotropy_constant_MJ_per_m3": -0.15, "anisotropy_energy_meV_per_magnetic_atom": -0.1, "easy_plane_at_right_angles_to": "c", "direction_is_clear_of_the_k_point_error": true, "orbital_moments_μB": {"spins along c": {"Fe": 0.035}, "spins along a": {"Fe": 0.043}}}, "structure": {"cell": {"a": 4.043, "c": 6.564}, "sites": [["Ti", "1a", 0, 0, 0], ["Fe", "1b", 0, 0, 0.5], ["Al", "1c", 0.5, 0.5, 0], ["Al", "4i", 0, 0.5, 0.2986]], "relaxed_in": "r²SCAN", "starting_structure": "a calculated one from the Alexandria database"}, "ground_state": {"method": "r²SCAN", "program": "dft", "energy_above_hull_meV_per_atom": 42, "magnetic_order": "antiferromagnetic"}, "notes_on_the_results": {"notes": ["Spin–orbit coupling is added to the collinear state by second variation. In r²SCAN the spin moments within atomic spheres are Fe ±1.39 μB.", "The spins lie in the plane at right angles to c. Along c they cost 0.100 meV per magnetic atom more, so K = −0.149 MJ/m³, to within about 0.010 from the k-points and how they are summed.", "In meV per magnetic atom, the energy along a less that along c is made of −0.099 from spin–orbit coupling in second variation with smearing, −0.004 from removing the smearing and +0.003 from the dipolar fields between the atoms (without a sample's shape). Half the change in each element's spin–orbit energy is Ti −0.012, Fe −0.077, Al −0.009. That splits what two elements cause together equally between them, and would add up to the first part if second order were exact.", "Orbital moments are means over a site's atoms, projected on orthogonalised (Löwdin) atomic orbitals, in second variation, and positive where parallel to the atom's spin.", "The dipolar part is summed over the spin density of the run without spin–orbit coupling. It leaves out each atom's field on itself, taking an atom to be all the points that lie nearest to it. With touching spheres as the atoms, it would be +0.005 meV per magnetic atom, in place of +0.003.", "In its projected form, r²SCAN sees the spin density only along the direction that is being tested, so a tilt of the spins away from that direction has no exchange field.", "The finest k-mesh has 1,944 points. The directions' energies are summed on it by tetrahedra, which have no smearing but converge more slowly with the k-mesh. The density, the spin and orbital moments and the elements' shares have a Gaussian smearing of 0.1 eV. The PAW data and the cutoff, of 561 eV, are the defaults of the DFT code."]}, "run_times": {"this_property": ["r²SCAN single point (14 atoms, 243 k-points, spin-polarised): 58 s on 4 vCPUs (Intel Xeon).", "NumPy and SciPy, dipolar sum over the spin density: 16 s on 4 vCPUs (Intel Xeon).", "r²SCAN single point with force-theorem magnetic anisotropy, continued from the converged state (14 atoms, 243 k-points, 1,944-point k-mesh for the non-self-consistent bands, spin-polarised): 6.7 min on 4 vCPUs (Intel Xeon).", "Together these used 32 vCPU-minutes."]}}